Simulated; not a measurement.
{"formula": "La2Pt3CuSn4", "space_group": "P-4m2", "property": "Mössbauer parameters", "of": {"nucleus": "119Sn"}, "method": {"name": "r²SCAN", "program": "dft", "known_error": "In our tests its isomer shifts missed 27 measured ones by 0.12 mm/s on average, and its splittings were typically a quarter off, and too large for tin(II)."}, "notes": ["The parameters are for atoms at rest. Velocities are for the γ ray of 23.87 keV. The splitting has the sign of eQVzz, for the excited level's tabulated quadrupole moment Q of −132 mb (Stone, IAEA, INDC(NDS)-0833, 2021). A site's number counts its element's sites in the structure's order.", "The isomer shift is against CaSnO₃ or SnO₂, from the density at the nucleus by a straight line that is fitted to the measured shifts of 27 sites. How well it ranks similar crystals hasn't been tested.", "Spin–orbit coupling is left out, which can move the gradients at and beside Pt and Sn. In our tests it moved some heavy elements' by next to nothing, and Bi's in Bi₂Se₃ by over half."], "structure": {"cell": {"a": 4.568, "c": 10.767}, "sites": [["La", "2g", 0, 0.5, 0.2406], ["Pt", "1a", 0, 0, 0], ["Pt", "2g", 0, 0.5, 0.6298], ["Cu", "1b", 0.5, 0.5, 0], ["Sn", "1c", 0.5, 0.5, 0.5], ["Sn", "1d", 0, 0, 0.5], ["Sn", "2g", 0, 0.5, 0.874]], "relaxed_in": "r²SCAN", "starting_structure": "a calculated one from the Alexandria database"}, "values": {"sites": {"Sn1": {"isomer_shift_mm_per_s": 1.58, "quadrupole_splitting_mm_per_s": 0.82, "Vzz_1e21_V_per_m2": -9.87, "asymmetry": 0, "Vzz_axis": "along c"}, "Sn2": {"isomer_shift_mm_per_s": 1.6, "quadrupole_splitting_mm_per_s": 0.76, "Vzz_1e21_V_per_m2": -9.2, "asymmetry": 0, "Vzz_axis": "along c"}, "Sn3": {"isomer_shift_mm_per_s": 1.62, "quadrupole_splitting_mm_per_s": 0.23, "Vzz_1e21_V_per_m2": -2.76, "asymmetry": 0.08, "Vzz_axis": "at right angles to c"}}, "mean_isomer_shift_mm_per_s": 1.61}, "ground_state": {"method": "r²SCAN", "program": "dft", "energy_above_hull_meV_per_atom": 13, "magnetic_order": "none"}, "notes_on_the_results": {"notes": ["By Löwdin's projections, Sn1's valence shell holds 1.36 s and 2.79 p electrons, of which the p orbital along the axis of Vzz holds 1.05 electrons, and the two across it 0.87 each on average; Sn2's valence shell holds 1.37 s and 2.79 p electrons, of which the p orbital along the axis of Vzz holds 1.04 electrons, and the two across it 0.87 each on average; Sn3's valence shell holds 1.42 s and 3.06 p electrons, of which the p orbital along the axis of Vzz holds 1.02 electrons, and the two across it 1.02 each on average. These counts move charge from anions to cations, so they compare only between sites with like neighbours, and to about 0.03 electron. In our tests an imbalance of under 0.2 electron followed the gradient poorly. In a few test crystals an s electron was worth about +3.6 mm/s of shift, and a p electron −0.4."]}, "run_times": {"this_property": ["r²SCAN single point with electric field gradients (10 atoms, 1,690 k-points): 29 s on 16 vCPUs (AMD EPYC).", "r²SCAN single point with electric field gradients (10 atoms, 784 k-points): 62 s on 4 vCPUs (AMD EPYC).", "r²SCAN single point (10 atoms, 384 k-points): 56 s on 4 vCPUs (AMD EPYC).", "Together these used 16 vCPU-minutes."]}}